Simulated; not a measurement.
{"formula": "MoMn3Pt12", "space_group": "P4/mmm", "property": "electric field gradients and quadrupole couplings", "method": {"name": "r²SCAN", "program": "dft", "known_error": "These runs use the DFT code's usual PAW data, as the ground state did."}, "notes": ["The gradients are for atoms at rest. Vzz is the tensor's principal value of largest size. A coupling is the size of eQVzz/h, for the isotope's tabulated quadrupole moment Q (Stone, IAEA, INDC(NDS)-0833, 2021). A site's number counts its element's sites in the structure's order.", "Spin–orbit coupling is left out, which can move the gradients at and beside Pt. In our tests it moved some heavy elements' by next to nothing, and Bi's in Bi₂Se₃ by over half.", "The gradients are those of the magnetic state, whose order, uneven filling of the orbitals or slight distortion can give a site a gradient or an asymmetry that the structure's symmetry forbids. Where it makes a site's atoms differ, the largest is given. An NQR line leaves out the hyperfine field of that order, which would split it.", "The remaining notes are on the crystal's structure and ground state.", "r²SCAN can give a metal moments that are too large, or that the real one lacks, and can choose the wrong order."], "caution": "Some of these results are doubtful; see the notes after them.", "structure": {"cell": {"a": 3.919, "c": 15.681}, "sites": [["Mo", "1a", 0, 0, 0], ["Mn", "1b", 0, 0, 0.5], ["Mn", "2g", 0, 0, 0.2539], ["Pt", "1c", 0.5, 0.5, 0], ["Pt", "1d", 0.5, 0.5, 0.5], ["Pt", "2h", 0.5, 0.5, 0.2497], ["Pt", "4i", 0, 0.5, 0.1233], ["Pt", "4i", 0, 0.5, 0.3755]], "relaxed_in": "r²SCAN", "starting_structure": "a calculated one from the Alexandria database"}, "values": {"sites": {"Mo": {"Vzz_1e21_V_per_m2": null}, "Mn1": {"Vzz_1e21_V_per_m2": -0.12, "asymmetry": 0.0, "isotope": "55Mn", "quadrupole_coupling_size_MHz": 0.949, "highest_NQR_line_MHz": 0.285}, "Mn2": {"Vzz_1e21_V_per_m2": 0.46, "asymmetry": 0.0, "isotope": "55Mn", "quadrupole_coupling_size_MHz": 3.63, "highest_NQR_line_MHz": 1.09}, "Pt1": {"Vzz_1e21_V_per_m2": -4.58, "asymmetry": 0.0, "Vzz_axis": "along c"}, "Pt2": {"Vzz_1e21_V_per_m2": -1.4, "asymmetry": 0.0, "Vzz_axis": "along c"}, "Pt3": {"Vzz_1e21_V_per_m2": -3.15, "asymmetry": 0.0, "Vzz_axis": "along c"}, "Pt4": {"Vzz_1e21_V_per_m2": -4.93, "asymmetry": 0.17, "Vzz_axis": "at right angles to c"}, "Pt5": {"Vzz_1e21_V_per_m2": -3.09, "asymmetry": 0.09, "Vzz_axis": "at right angles to c"}}}, "ground_state": {"method": "r²SCAN", "program": "dft", "energy_above_hull_meV_per_atom": 8, "magnetic_order": "ferromagnetic"}, "notes_on_the_results": {"notes": ["In 10²¹ V/m², Vzz comes out as +0.19 (asymmetry 0.00) at Mo. That isn't given as a value, since it changes much with the k-points.", "At Pt1, a coarser mesh of k-points changes the gradient by 6%.", "At Pt3, a coarser mesh of k-points changes the gradient by 5%.", "By Löwdin's projections in the DFT code, Pt1's d orbitals hold 8.90 electrons, and dxy + dx²−y² − (dxz + dyz)/2 − dz² is −0.06, with z along the axis of Vzz; Pt3's d orbitals hold 9.03 electrons, and dxy + dx²−y² − (dxz + dyz)/2 − dz² is +0.10, with z along the axis of Vzz; Pt4's d orbitals hold 8.95 electrons, and dxy + dx²−y² − (dxz + dyz)/2 − dz² is +0.01, with z along the axis of Vzz. These counts move charge from anions to cations, so they compare only between sites with like neighbours, and to about 0.03 electron. A positive imbalance makes Vzz more positive, but uneven p orbitals, which aren't counted, often outweigh it.", "The gradient at Pt1, Pt2, Pt3, Pt4 and Pt5 is what is left of large parts that cancel.", "At Mn1 and Mn2, a coarser mesh of k-points may change the gradient by up to a quarter, or by 0.04 × 10²¹ V/m² where it is small.", "We haven't compared a gradient at Pt1, Pt2, Pt3, Pt4 and Pt5 with measurement, so the known error doesn't cover it."]}, "run_times": {"this_property": ["r²SCAN single point with electric field gradients (16 atoms, 768 k-points, spin-polarised): 63 s on 16 vCPUs (Intel Xeon).", "r²SCAN single point with electric field gradients on a coarser k-mesh as a check (16 atoms, 392 k-points, spin-polarised): 4.0 min on 4 vCPUs (Intel Xeon).", "r²SCAN single point (16 atoms, 1,152 k-points, spin-polarised): 3.4 min on 16 vCPUs (Intel Xeon).", "Together these used 87 vCPU-minutes."]}}